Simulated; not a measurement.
{"formula": "CaBr2·4H2O", "space_group": "P-1", "property": "relaxed structure and formation energy", "method": {"name": "r²SCAN+rVV10", "program": "dft", "known_error": "On molecular and organic crystals with hydrogen in our tests, none with a Hubbard U, it put 14 formation energies 0.1 eV per atom below their measured enthalpies, and made volumes 5% too small, on average. Its competing phases and elements may have used any of our builds. Put on one zero, their energies agreed within 0.13 meV per atom in nine of ten, but about one magnetic run in fifty ended in another state."}, "notes": ["A learned potential took the relaxation's first steps, and DFT finished it. No distortion of lower symmetry was looked for, except any that an order of spins or orbitals brings, so the crystal may be unstable against one.", "The hull is built from a list of measured and predicted phases of these elements, in the same method. Most of those were relaxed by a learned potential and then loosely by DFT, which in a few left the potential's cell as it was.", "The formation energy leaves out zero-point energy, which matters with so much hydrogen.", "A label such as O1 counts that element's sites, in the structure's order.", "The formation energy is relative to fcc Ca, O₂ molecules, H₂ molecules and solid Br₂.", "Our list of phases has no other structure of this formula, so none was compared.", "The gap in r²SCAN+rVV10 is typically 20 to 30% too narrow, by our tests."], "structure": {"cell": {"a": 6.371, "b": 6.756, "c": 8.461, "alpha": 94.75, "beta": 95.11, "gamma": 109.59}, "sites": [["Ca", "2i", 0.0013, 0.3839, 0.2499], ["O", "2i", 0.174, 0.6773, 0.4784], ["O", "2i", 0.2192, 0.977, 0.778], ["O", "2i", 0.2589, 0.2777, 0.0859], ["O", "2i", 0.3018, 0.4857, 0.7859], ["H", "2i", 0.1753, 0.8118, 0.4435], ["H", "2i", 0.2173, 0.0465, 0.6816], ["H", "2i", 0.2414, 0.3044, 0.9747], ["H", "2i", 0.2369, 0.1271, 0.0825], ["H", "2i", 0.324, 0.4078, 0.6899], ["H", "2i", 0.3349, 0.7004, 0.5021], ["H", "2i", 0.3765, 0.0326, 0.8248], ["H", "2i", 0.4531, 0.578, 0.834], ["Br", "2i", 0.2448, 0.7672, 0.1007], ["Br", "2i", 0.2877, 0.2035, 0.4533]], "relaxed_in": "r²SCAN+rVV10", "before_relaxation": {"source": "a guess, made by putting other elements into another crystal's structure, and relaxing or resizing it with learned potentials", "space_group": "P-1", "cell": {"a": 6.464, "b": 6.759, "c": 8.729, "alpha": 94.22, "beta": 96.81, "gamma": 109.48}, "sites": [["Ca", "2i", 0.0107, 0.3858, 0.2442], ["O", "2i", 0.1763, 0.6763, 0.4644], ["O", "2i", 0.2227, 0.9706, 0.77], ["O", "2i", 0.2671, 0.2788, 0.0859], ["O", "2i", 0.2919, 0.4824, 0.7809], ["H", "2i", 0.1792, 0.8127, 0.4332], ["H", "2i", 0.2205, 0.0382, 0.6753], ["H", "2i", 0.2458, 0.3061, 0.9782], ["H", "2i", 0.2469, 0.1288, 0.0817], ["H", "2i", 0.3098, 0.405, 0.6873], ["H", "2i", 0.3338, 0.6996, 0.4961], ["H", "2i", 0.377, 0.0286, 0.8205], ["H", "2i", 0.4423, 0.5737, 0.8279], ["Br", "2i", 0.2439, 0.7655, 0.0933], ["Br", "2i", 0.2854, 0.2035, 0.4518]]}}, "values": {"formation_energy_eV_per_atom": -1.352, "energy_above_hull_meV_per_atom": 0, "cohesive_energy_eV_per_atom": 3.7, "band_gap_eV": 5.04, "gap_is_direct": true, "least_direct_gap_eV": 5.04, "density_g_per_cm3": 2.66, "volume_Å3_per_atom": 11.31, "magnetic_order": "none", "dimensions_of_bonding": 1, "is_polar": false, "nearest_neighbours_Å": {"O–H": 0.98, "H–Br": 2.26, "Ca–O": 2.35}, "neighbours": {"Ca": "5 O at 2.35 to 2.65 Å and 3 Br (1 at 2.98, 1 at 3.01 and 1 at 3.15 Å)", "O1": "2 H at 0.98 Å (102° apart) and 2 Ca at 2.53 and 2.65 Å (Ca–O–Ca 116°)", "O2, O3 and O4": "2 H at 0.98 Å (104 to 106° apart) and 1 Ca at 2.35 to 2.48 Å", "H1, H2, H4, H5, H6 and H7": "1 O at 0.98 Å, facing 1 Br at 2.26 to 2.49 Å (O–H···Br 157 to 172°)", "H3": "1 O at 0.98 Å, facing 1 O at 2.08 Å (O–H···O 155°)", "H8": "1 O at 0.98 Å, facing 1 O at 1.80 Å (O–H···O 173°)", "Br1": "1 H at 2.33 Å (bonded to another atom) and 2 Ca at 2.98 and 3.15 Å (Ca–Br–Ca 98°)", "Br2": "3 H (1 at 2.26, 1 at 2.28 and 1 at 2.29 Å) (bonded to other atoms) and 1 Ca at 3.01 Å"}, "lowest_mixture_of_other_formulas": [{"formula": "CaBr2·6H2O", "space_group": "P321", "share_of_atoms": 0.84, "formation_energy_eV_per_atom": -1.276, "structure_is_from": "the Materials Project"}, {"formula": "CaBr2·H2O", "space_group": "Pnma", "share_of_atoms": 0.16, "formation_energy_eV_per_atom": -1.716, "structure_is_by_analogy": true}], "energy_above_that_mixture_meV_per_atom": -5}, "notes_on_the_results": {"notes": ["Through its 5 O and 3 Br, Ca shares edges with 2 Ca.", "The strongest bonds, judged by their lengths, form chains, and the shortest contact between those is O–H at 1.80 Å. Between atoms other than H it is O–O at 2.78 Å.", "No moments survive from a start with parallel spins.", "The band gap is direct, at Γ."]}, "run_times": {"relaxation_and_ground_state": ["The learned potential PET-MAD, first guess at the structure, which DFT may not use (30 atoms): 10 s on 4 vCPUs (Intel Xeon).", "r²SCAN+rVV10 single point (30 atoms, 36 k-points, spin-polarised): 7 s on 16 vCPUs (Intel Xeon).", "r²SCAN+rVV10 relaxation, 2 runs (30 atoms): 9 s (120 k-points, 2 steps) and 18 s (36 k-points, 8 steps) on 16 vCPUs.", "r²SCAN+rVV10 single point with band energies, 2 runs (30 atoms, 36 k-points): 4 s (bands at 30 k-points) and 13 s (bands at 116 k-points) on 16 vCPUs.", "Together these used 14 vCPU-minutes."]}}